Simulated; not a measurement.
{"formula": "AuSnPSe3", "space_group": "P-1", "property": "one free layer's structure and bands, and the energy to peel it off the crystal", "method": {"name": "r²SCAN+rVV10, with HSE06 for the gap that is marked so", "program": "dft", "known_error": "In our tests its exfoliation energies lay within the wide scatter of measurements for three crystals and 35% under the one measurement for a fourth, the gaps of 11 monolayers were on average a fifth narrower than tunnelling spectra give on a substrate (which itself narrows them), and the ionisation energies of three dichalcogenides were within 0.15 eV of the usual values on a substrate, so that with the narrow gaps their affinities came out 0.4 to 0.6 eV too large, while wide-gap BN's ionisation energy was 1.5 eV too small. Those tests were all without HSE06."}, "notes": ["Here k is in the reciprocal vectors of the layer's cell.", "The layer's other figures leave out spin–orbit coupling.", "The layer was relaxed with about 14 Å of vacuum between its images, keeping its symmetry, and wasn't tested for distortions or unstable vibrations. Its cell is converged to about 0.3% by its stress, with any steps made between relaxations in fixed cells.", "The space group and the ground state are the bulk crystal's, as are the sizes of the errors in the later notes, though their warnings about the method hold for the layer too."], "caution": "Some of these results are doubtful; see the notes after them.", "values": {"exfoliation_energy_meV_per_Å2": 17.6, "exfoliation_energy_meV_per_atom": 61, "exfoliation_energy_from_a_better_stacking_meV_per_Å2": 21.2, "layer_band_gap_eV": 1.19, "layer_gap_is_direct": null, "layer_least_direct_gap_eV": 1.23, "layer_least_direct_gap_at": "a point near k = (0.41, −0.32)", "layer_band_gap_hse06_eV": 1.59, "layer_band_gap_with_spin_orbit_eV": 1.14, "layer_ionisation_energy_eV": 5.16, "layer_electron_affinity_eV": 3.97, "layer_magnetic_order": "none", "layer_thickness_between_outermost_nuclei_Å": 5.28, "layer_strain_when_freed_percent": {"least": 0.2, "greatest": 0.4}, "layer_spacing_in_the_crystal_Å": 7.75, "shortest_contact_between_layers_Å": 2.77}, "structure": {"free_layer": {"layer_group_in_its_standard_setting": "p-1", "cell": {"a": 6.797, "b": 6.844, "gamma": 116.65}, "columns": ["element", "x", "y", "height_Å"], "atoms": [["Au", 0.3394, 0.7785, -0.395], ["Au", 0.6606, 0.2215, 0.395], ["Sn", 0.7514, 0.8, -1.427], ["Sn", 0.2486, 0.2, 1.427], ["P", 0.2874, 0.2098, -2.639], ["P", 0.7126, 0.7902, 2.639], ["Se", 0.1667, 0.8385, -2.455], ["Se", 0.6404, 0.3377, -1.935], ["Se", 0.103, 0.278, -0.955], ["Se", 0.897, 0.722, 0.955], ["Se", 0.3596, 0.6623, 1.935], ["Se", 0.8333, 0.1615, 2.455]], "relaxed_in": "r²SCAN+rVV10"}, "bulk_crystal": {"cell": {"a": 6.771, "b": 6.832, "c": 8.437, "alpha": 69.28, "beta": 89.81, "gamma": 63.37}, "sites": [["Au", "2i", 0.1391, 0.313, 0.4333], ["Sn", "2i", 0.3002, 0.5968, 0.6903], ["P", "2i", 0.1244, 0.8976, 0.1644], ["Se", "2i", 0.2019, 0.0369, 0.7357], ["Se", "2i", 0.2524, 0.5195, 0.1696], ["Se", "2i", 0.3754, 0.8347, 0.3809]], "relaxed_in": "r²SCAN+rVV10", "starting_structure": "a calculated one from the Alexandria database"}}, "ground_state": {"method": "r²SCAN+rVV10", "program": "dft", "energy_above_hull_meV_per_atom": 133, "magnetic_order": "none"}, "notes_on_the_results": {"notes": ["By an estimate from runs of rigid layers, the crystal would gain 3.6 meV/Å² by sliding its layers to another stacking.", "The layer's gap comes out indirect, with its valence top at a point near k = (0.4, −0.26) and its conduction bottom at a point near k = (0.33, 0.17), but by under 0.1 eV, too little for the method to settle.", "In HSE06, by the DFT code, at the same positions and without spin–orbit coupling, the layer's gap is 1.59 eV, direct or nearly so. The crystal's gap in HSE06 is 1.10 eV.", "In the DFT code's r²SCAN+rVV10, the layer's gap is 1.14 eV with spin–orbit coupling and 1.19 eV without.", "The shortest contact between the crystal's layers is P–P, which may be partly a chemical bond, unlike those in the van der Waals crystals of our tests.", "The remaining notes are on the crystal's structure and ground state.", "At its size, the gap in r²SCAN+rVV10 is typically 20 to 40% too narrow, by our tests, and can be under half the real one."]}, "run_times": {"this_property": ["r²SCAN+rVV10 single point, 9 runs (12 atoms): from 11 s (5×5×5 k-mesh) to 21 s (25 k-points, cell with vacuum) on 16 vCPUs, summing to 2.2 min.", "r²SCAN+rVV10 single point, 2 runs (12 atoms, cell with vacuum): 17 s (9 k-points) and 22 s (16 k-points) on 4 vCPUs (AMD EPYC).", "r²SCAN+rVV10 relaxation in a fixed cell, 5 runs (12 atoms, 25 k-points, cell with vacuum): from 17 s (5 steps) to 28 s (8 steps) on 16 vCPUs (AMD EPYC), summing to 1.8 min.", "r²SCAN+rVV10 single point with band energies, 7 runs (12 atoms, 16 k-points, cell with vacuum): from 17 s (bands at 34 k-points) to 32 s (bands at 88 k-points) on 16 vCPUs (AMD EPYC), summing to 2.8 min.", "HSE06 single point with band energies, 2 runs (12 atoms, bands at 6 k-points): 22 s (48 k-points) and 26 s (12 k-points, cell with vacuum) on 32 vCPUs (AMD EPYC).", "r²SCAN+rVV10+SOC single point with band energies (12 atoms, 9 k-points, bands at 18 k-points, cell with vacuum): 29 s on 16 vCPUs (AMD EPYC).", "Together these used 2.4 vCPU-hours."]}}